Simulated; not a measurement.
{"formula": "CaNi2Si", "space_group": "Cmcm", "property": "electric field gradients and quadrupole couplings", "method": {"name": "r²SCAN", "program": "our DFT code", "known_error": "In our tests on 74 crystals, 83 quadrupole couplings of various elements lay typically 10% from the measured ones, and within 25% four times in five, though small ones can be far off."}, "notes": ["The gradients are for atoms at rest. Vzz is the tensor's principal value of largest size. A coupling is the size of eQVzz/h, for the isotope's tabulated quadrupole moment Q (Stone, IAEA, INDC(NDS)-0833, 2021).", "The gradient at Ni is less sure than the known error says. In our repeats of gradients over 0.3 × 10²¹ V/m² that passed our other checks, our DFT code's and VASP's sizes differed by over a quarter at 17 of 48 sites of Ni and 12 of 44 of Ir, against 4% of all others."], "caution": "Some of these results are doubtful; see the notes after them.", "structure": {"cell": {"a": 3.802, "b": 10.669, "c": 6.581}, "sites": [["Ca", "4c", 0, 0.0595, 0.25], ["Ni", "8f", 0, 0.3139, 0.0645], ["Si", "4c", 0, 0.783, 0.25]], "relaxed_in": "r²SCAN", "starting_structure": "a calculated one from the Alexandria database"}, "values": {"sites": {"Ca": {"Vzz_1e21_V_per_m2": -2.96, "asymmetry": 0.93, "Vzz_axis": "along b (towards a neighbouring Si)", "isotope": "43Ca", "quadrupole_coupling_size_MHz": 2.92, "highest_NQR_line_MHz": 0.568}, "Ni": {"Vzz_1e21_V_per_m2": 3.88, "asymmetry": 0.62, "isotope": "61Ni", "quadrupole_coupling_size_MHz": 15.2, "highest_NQR_line_MHz": 8.08}, "Si": {"Vzz_1e21_V_per_m2": 3.12, "asymmetry": 0.09}}}, "ground_state": {"method": "r²SCAN", "program": "our DFT code", "energy_above_hull_meV_per_atom": 39, "magnetic_order": "none"}, "notes_on_the_results": {"notes": ["At Ni and Si, a coarser mesh of k-points may change the gradient by up to a quarter, or by 0.04 × 10²¹ V/m² where it is small.", "Where the asymmetry is near 1, Vzz's sign and axis say little.", "The remaining notes are on the crystal's structure and ground state.", "The crystal lies 39 meV per atom above another structure of this formula, a measured one (COD 1534602) in space group P6_3/mmc."]}, "run_times": {"this_property": ["Our DFT code, r²SCAN single point with electric field gradients, 2 runs (8 atoms): 11 s (3,072 k-points) and 14 s (1,344 k-points) on 16 vCPUs."]}}